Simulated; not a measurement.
{"formula": "Zr6MnGa2", "space_group": "P-62m", "property": "plasma frequency and Fermi velocity", "method": {"name": "r²SCAN", "program": "The DFT code and BoltzTraP2 26.3.1", "known_error": "In our tests on 28 metals, its plasma frequencies missed the measured ones by 13% in the median and were mostly too high, most of all in the magnets Fe and FeSn, at 1.7 and 2.6 times the measured."}, "notes": ["BoltzTraP2 interpolated the bands from 704 irreducible k-points. The sums over the Fermi surface are at 300 K, without spin–orbit coupling. The plasma frequency is Drude's, unscreened. All electrons are taken to have one mean free path λ, which isn't calculated. Correlations that make electrons heavier are left out.", "These are the figures of the magnetic order that is given, and can change much with that order.", "The remaining notes are on the crystal's structure and ground state.", "r²SCAN can give a metal moments that are too large, or that the real one lacks, and can choose the wrong order."], "values": {"plasma_frequency_eV": 2.8, "rms_fermi_velocity_1e5_m_per_s": 2.4, "resistivity_times_mean_free_path_1e-16_ohm_m2": 17.5, "lowest_plasma_frequency_eV": 1.59, "highest_plasma_frequency_eV": 4.3, "resistivity_times_mean_free_path_along_best_axis_1e-16_ohm_m2": 8.36, "resistivity_times_mean_free_path_along_worst_axis_1e-16_ohm_m2": 38.6}, "structure": {"cell": {"a": 7.762, "c": 3.492}, "sites": [["Zr", "3f", 0.4011, 0, 0], ["Zr", "3g", 0.7473, 0, 0.5], ["Mn", "1a", 0, 0, 0], ["Ga", "2d", "1/3", "2/3", 0.5]], "relaxed_in": "r²SCAN", "starting_structure": "a calculated one from the Alexandria database"}, "ground_state": {"method": "r²SCAN", "program": "dft", "energy_above_hull_meV_per_atom": 57, "magnetic_order": "antiferromagnetic"}, "notes_on_the_results": {"notes": ["The plasma frequency is 1.59 eV in the ab plane and 4.30 along c, with a root mean square of 2.80. On their own k-mesh, these sums have 1.06 states per eV and atom at the Fermi level.", "The resistivity times λ is 38.6 × 10⁻¹⁶ Ω m² in the ab plane and 8.36 along c, with a harmonic mean of 17.5."]}, "run_times": {"this_property": ["r²SCAN single point with band energies, 8 runs (18 atoms, 336 k-points, spin-polarised): from 54 s (bands at 48 k-points) to 4.2 min (bands at 320 k-points) on 16 vCPUs (AMD EPYC), summing to 21 min.", "BoltzTraP2, band interpolation and Boltzmann transport, 4 runs (18 atoms, 34 bands): from 4 s (48 irreducible k-points) to 9 s (704 irreducible k-points) on 4 vCPUs (AMD EPYC), summing to 27 s.", "Together these used 5.7 vCPU-hours."]}}